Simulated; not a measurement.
{"film": "TiSi", "face": "TiSi(210)", "precursor": "TiCl4", "co_reactants": ["SiHCl3", "H2"], "about": "A calculated cycle of thermal atomic layer deposition (ALD), in growth on one face of the film itself, so it says nothing of nucleation on another material. Its values are calculated, and use a measurement only where they say so. The precursor and the process may never have been tried, and volatility wasn't calculated. * marks an adsorbed species, (g) a gas and (s) a solid. Formulas show which atoms are joined, and no multiple bonds.", "caveat": "In rev-vdW-DF2's tests of this slab with Cl, CO and an adatom, a finer k-mesh than the energies' moved an energy of adsorption by up to 0.005 eV (0.3%), a wider cell (where the site was the same) by 0.006 eV (0.4%), and more held layers by 0.03 eV (1.6%), where the percentages are of those energies' mean size.", "series": ["Thermal ALD on TiSi(210) with SiHCl3 and then H2, in which the metal's precursor changes", "Thermal ALD on TiSi(210) from TiCl4, in which the co-reactant changes", "Thermal ALD from TiCl4 and SiHCl3 and then H2, in which the film or its face changes"], "conditions": "TiCl4 at 10 Pa for 2 s, then SiHCl3 at 100 Pa for 10 s, then H2 at 100 Pa for 10 s, each followed by 5 s in vacuum.", "method": {"slab": "The slab was cut from the crystal at rev-vdW-DF2's lattice (a = 6.520, b = 3.632, c = 4.994 Å), and is 8.2 Å thick, with its lowest 56% of atoms held and Si outermost. In rev-vdW-DF2 it had the lowest surface energy of 38 endings of 9 low-index faces that aren't polar, each in its smallest cell, at chemical potentials midway between those of the film's equilibria with its two neighbouring solids.", "dft": "Plane-wave PAW DFT in our DFT code. Each adsorbed fragment and each step was calculated alone on a slab about 11 to 14 Å wide. Learned potentials proposed poses and paths, and rev-vdW-DF2 gave the structures and the adsorbates' harmonic vibrations. r²SCAN+rVV10, optB88-vdW and RPBE are single points on those. optB88-vdW is close kin to rev-vdW-DF2, so their agreement shows little. RPBE has no dispersion, and can leave a molecule unbound on those structures, which acts as a false barrier to its landing, so its kinetics means little for bulky precursors.", "network": "The steps were listed by rule: the loss of each ligand, the scissions of small fragments, chosen transfers of H and of ligands, and the ways to volatile products. A step outside that list may be faster. A metal complex or silane that any of our cycles doses is taken only in the pose in which it lands, even where a step makes it on the face. Some have a form that is lower by 0.2 to about 2 eV, so such a step can be far too slow.", "rates": "Harmonic transition-state theory, on the adsorbates' own modes less a saddle's lowest, with those under 50 cm⁻¹ raised to that, and ideal gases with their full entropy. There's no tunnelling, and equivalent paths count once. Diffusion and a molecule's landing in its adsorbed state are assumed to have no barrier. An atom joins or leaves a solid, with no barrier, as a bare adatom. On a flat face a lone one usually lies well above the solid, so the last ligand may leave more easily at a real step or island. A metal atom can also do so with one of the face's O, as at a kink, and in a further run with one halogen. Either can give etching, which may or may not be real. Where DFT's layers of a compound film's own elements, or of Al or Zn, gather into islands, atoms also pass straight between those and the solids, which can speed etching as well as growth, though a step's values are a lone adatom's. Other atoms first have to leave theirs.", "simulation": "Our own mean-field rate equations, with 15 sites a nm² and nothing fitted to measurements, ran from the clean face for up to 100 cycles. Residues can go on building up for thousands, so even a growth that isn't marked as still changing may later fall, or stop. By-products never return, one with a metal, Si or B but no C or H leaves no faster than its vapour pressure in that functional allows (where it isn't also a reactant, and the calculated solids and 100 Pa of O2 can make it up; RPBE's is often many powers of ten above the others', and can give false etching), and the face keeps its structure. In a cycle, residues stay on top and block the face, and a solid that their chemical potentials favour is only noted. The precursor was also run by itself, on the steps that all its cycles on this face share, and once more with its metal's carbides, nitrides, oxides and phosphides free to grow and one atomic layer of the film within reach. Any carbon of its own can also become graphite, with no barrier, in a third such run, and in no other. In those three its own O, and its N except on a nitride, are crowded as its other fragments are. No other solid has a surface of its own, so the model can miss the growth of an oxide that ends a real window. The cycles ended sooner only where they repeated exactly, or were very slow to integrate. Any others are marked as still changing if their deposit varied by over 5% plus 0.005 atoms a nm² in the last 30, unless they swing. A swing's mean can depend on the time steps. The metal and each calculated compound of the film's two elements can grow, with no barrier to nucleation or to mixing, though a bare metal atom reaches a compound only through its pure solid, and one atomic layer of the earlier film can react in each cycle, or in the whole of a reactant's run by itself. Many windows rest on that depth. Si or B that nothing takes up stays adsorbed, so its dose limits itself by assumption. Bare foreign adatoms that are under 1e-20 a site name no solid, unless the face also holds islands of them, or bare carbon chains.", "crowding": "A fragment's binding weakens as in DFT's layers of it, or of one with the same two or more atoms other than H, and steeply beyond the densest, which a small cell can make too sharp for a large ligand. Any other, and NH3, is raised by the layer's spreading pressure times its van der Waals footprint, and if it's volatile by at most its binding. Any attraction in DFT's layers is left out, unless single atoms gather into islands. A gas with a calculated vapour pressure counts as volatile above 1e-4 Pa, a sharp switch that can itself start or stop the growth. Only this cycle's own layers lend their curves, so another cycle on this face may crowd the same fragment differently. A molecule that may lie on top of the layer takes almost no room, so one that evaporates slowly can pile up past a layer. A metal complex's saddle is raised as its reactants are, and any other by the mean of its two sides. There are no hydrogen bonds between unlike species, so NH3 and H2O are hindered too much. In 5678 of our rev-vdW-DF2 calculations of a fragment or a saddle in a layer of another, made after this rule was chosen, the mean rise was 0.52 eV, and 0.80 eV by this rule, whose mean error was 0.50 eV (77% of the rises' mean size). 40% of those layers were of O, CO, Cl or F, and 75% on pure metals. A full layer can jam, since a step's products need their whole size in it, which can give a false lack of growth. Growth can be very sensitive to those sizes: making one residue 7% smaller cut one cycle's a hundredfold, and giving fragments that differ only in H their own sizes, in place of one, moved some onsets by over 200 K, in several functionals alike. The model also assumes that H crowds only H, that bare metal atoms crowd only each other, that a co-reactant's own O, N, halogen, Si, B, Al or Zn species crowd only each other (but for O beside a halide or oxide precursor), and that all the rest crowd each other. In DFT's layers those groups do crowd each other. The assumption stands in for a real layer's defects and for reactions on top of it, so the groups' amounts can add up to more than a real face holds. One further run has a single group."}, "checks_against_measurements": ["This model missed our pass mark against published processes (70% of each outcome right, and temperatures within 50 K, better than guessing their median and 75% in order). So did an earlier version, whose cases guided its changes. It ran at its own doses, on flat faces, and is fitted to no case, but wasn't built blind to any. Growth counted, self-limited or not, at any temperature that the paper tried, unless one foreign solid stayed favoured. The figures are rev-vdW-DF2's. Its new cases are too few for a pass. Of 6 processes that grew the metal, it grew it in 3, but all of those are just old cases with one more dose. In 6 that grew an oxide or a nitride, it grew no metal, but nothing else either. For 7 precursors, its temperatures of decomposition were a mean 219 K from the published ones (42% of the absolute temperature; +162 K with its sign), or 120 K (23%; +40 K) if their carbon can become graphite, against 85 K for guessing their median. Many of the published ones are only upper bounds, and one is disputed. On the old cases, which are no test of the changes, it grew the metal in 19 of the 24 that did (RPBE in 4, and rev-vdW-DF2 in 2 if every adsorbate crowds every other), and wrongly in 3 of the 11 that didn't. It was off by 78 K (16%; +58 K) in 18 lowest reported temperatures of growth, against 47 K for guessing, and by 267 K (50%; +255 K) in 8 of decomposition, or 126 K (24%; +37 K) with graphite, against 86 K. Temperatures outside 50 to 650 °C count as those ends, and without graphite 9 of the 15 precursors didn't decompose below 650 °C. Most of the processes that grew the metal burn the ligands of Ru, Rh or Ir, and none confirms the model's growth from a chloride, or of a silicide or an aluminide.", "The model also missed our pass mark on published processes for Co, Cu, Ni, Pt, W and four nitrides, with no silicide or aluminide among them. They were listed beforehand, but the model was then changed after runs on closely related cycles, and a few weren't calculated. In rev-vdW-DF2 it grew the metal in 13 of 15 that did (7 if every adsorbate crowds every other, and 4 in RPBE), though two of those were only a Cu precursor's own decomposition. The count stayed at 13 until more of nitrogen's steps were added, which made it 14, but that came after these results had been seen, so the gain is no test. It grew the metal in just 2 of 12 more that had been set aside as poorer tests. It grew a conducting nitride in 2 of 10 that did, and only from 450 °C. Of 28 that gave an oxide, another nitride or nothing, it wrongly grew the conductor in 11 (4 with that crowding), and nothing in 14. With O₂ or O₃ as the only co-reactant, all 12 processes of Co, Cu, Ni and W really gave oxides, but it gave the metal in 7. It was off by a mean 122 K (23% of the absolute temperature; +89 K with its sign) in 11 lowest reported temperatures of growth, most of all on the nitrides, against 79 K for guessing their median. In 11 temperatures of decomposition, many only bounds and none on Cu or Ni, it was off by 264 K (51%; +264 K), or 135 K (26%; +84 K) with graphite, against 66 K. Those figures count as 650 °C the 2 that didn't grow below that, and the 7 that didn't decompose (1 with graphite).", "Against the tabulated enthalpies of 26 whole reactions of 12 precursors (halides, carbonyls and RuO₄), for each molecule of precursor, the mean absolute error was 1.57 eV (47% of the mean size) in rev-vdW-DF2, 1.59 (47%) in r²SCAN+rVV10, 1.94 (57%) in optB88-vdW and 1.76 (52%) in RPBE. Every one was too far uphill in every method, so the methods' spread doesn't show this error. VASP repeated three of them in all but RPBE, and was a further 0.05 to 0.36 eV uphill (2% to 13% of the error). In rev-vdW-DF2, 93 differences between them of over 0.3 eV (5.1 on average) were 15% off, and 95% had the right sign. So rev-vdW-DF2 missed our pass mark (0.5 eV and 15%). For 3 that burn two precursors' ligands, the mean absolute error was 5.53 eV (8.9% of the mean size) in rev-vdW-DF2, 4.46 (7.1%) in r²SCAN+rVV10, 5.67 (9.1%) in optB88-vdW and 4.88 (7.8%) in RPBE. So rev-vdW-DF2 missed our pass mark (the same).", "Against 15 barriers of small molecules on Ru, Rh, Ir and NiAl, derived from measurements (three are those of functionals that match molecular beams, one of them RPBE), the mean absolute error was 0.41 eV (46% of the mean size) in rev-vdW-DF2, 0.50 (55%) in r²SCAN+rVV10, 0.35 (39%) in optB88-vdW and 0.16 (18%) in RPBE. On average rev-vdW-DF2 put the 7 from the gas 0.56 eV (77%) too low, the 5 splittings on the surface 0.29 eV (31%) too low and the 3 recombinations 0.28 eV (22%) too high. In rev-vdW-DF2, 29 differences between them of over 0.2 eV (0.87 on average) were 58% off, and 86% had the right sign. So rev-vdW-DF2 missed our pass mark (0.2 eV and 25%, with differences under 50% off and 85% right in sign). RPBE met it. Trends between faces are barely tested. No measured case had a halogen, a precursor or a large ligand, or was on Mo or a silicide.", "Against 9 binding energies of H, O and small molecules on Ru, Rh and Ir, derived from measurements, the mean absolute error was 0.33 eV (29% of the mean size) in rev-vdW-DF2, 0.49 (43%) in r²SCAN+rVV10, 0.33 (29%) in optB88-vdW and 0.29 (25%) in RPBE. In rev-vdW-DF2, all of them were too strong. RPBE's error is mostly that of NH₃ and two alkanes, which it binds too weakly or not at all. In rev-vdW-DF2, 7 differences between them of over 0.2 eV (0.61 on average) were 25% off, and 100% had the right sign. So rev-vdW-DF2 missed our pass mark (0.2 eV and 25%, with differences under 50% off and 85% right in sign). Trends between faces are barely tested. No measured case had a halogen, a precursor or a large ligand, or was on Mo or a compound."], "this_network": {"fragments": 25, "steps": {"with a saddle": 30, "with no saddle on their lowest proposed path": 2, "with an estimated top": 1, "dropped, since a fragment of theirs falls apart by itself": 1}, "layers": 7}, "how_steps_are_given": "Each functional's list is the reaction energy and the barrier (electronic, in eV), and log10 of the rate constant per second at 200, 300 and 400 °C. All are for the bare face, and count from reactants that lie apart, so crowding changes them. A rate is the constant times each reactant's coverage, and a landing's is for one site at its dose's pressure. The bonds and the prefactor are rev-vdW-DF2's, and the prefactor goes with the electronic barrier at 300 °C. The lists of fastest steps rank only scissions, chosen transfers and desorption, and not additions or most other reverse steps, which may be faster.", "cycle": {"simulation": "rev-vdW-DF2's at 400 °C", "outcome": "etching; a dose converts or removes nearly all of the main solid within reach, so the amounts may depend on that assumed depth", "route": "A closed route for one unit of film, which doesn't run at any useful rate. It's pieced together from the commonest steps in any of that simulation's cycles, with a preference for taking up a co-reactant and for ordinary by-products.", "net": {"reaction": "TiCl4(g) + 5/2 SiHCl3(g) + 3/2 H2(g) → TiSi(s) + 3/2 SiCl4(g) + 11/2 HCl(g)", "electronic energy, and free energy at 200, 300 and 400 °C with each gas at 1 bar, in eV": {"rev-vdW-DF2": [4.36, 3.21, 2.98, 2.75], "r²SCAN+rVV10": [4.57, 3.43, 3.2, 2.97], "optB88-vdW": [4.83, 3.69, 3.46, 3.23], "RPBE": [4.41, 3.26, 3.03, 2.8]}, "agreement": "The functionals agree on the sign at 300 °C, where they differ by up to 0.48 eV, or 15% of its mean size.", "by_other_methods": {"about": "Enthalpy at 298 K, partly from measurement. The gases and the solid's free atoms are in each method, in Gaussians, with rev-vdW-DF2's vibrations. The atoms condense by their elements' measured enthalpies of sublimation (CRC Handbook, 2000), and a compound forms from its elements in rev-vdW-DF2. It has no spin–orbit coupling, whose lowering of a heavy atom would put deposition further downhill. No rate or simulation uses it. Against the tabulated enthalpies of 12 reductions of gaseous halides and oxides by H₂, the mean absolute error was 0.46 eV (20% of the mean size) in ωB97M-V, 0.55 (23%) in ωB97M(2) and 0.35 (15%) in CCSD(T). So ωB97M-V missed our pass mark (0.5 eV and 15%). On the 26 reactions by which the slabs' methods were checked, the mean absolute error was 0.72 eV (21% of the mean size) in ωB97M-V, 0.85 (25%) in ωB97M(2) and 0.32 (9.4%) in CCSD(T). On the 3 that burn ligands, the mean absolute error was 1.68 eV (2.7% of the mean size) in ωB97M-V, 1.68 (2.7%) in ωB97M(2) and 0.32 (2.1%) in CCSD(T) (on the 1 that gave a value). No scored case had Rh or Ir.", "enthalpy_at_25_°C_eV": {"CCSD(T)": 3.65, "ωB97M-V": 3.24, "ωB97M(2)": 3.63}}}, "doses": [{"dose": "TiCl4", "sum": "TiCl4(g) + Si* → TiSi(s) + 4 Cl*", "steps": [{"step": "TiCl4(g) → TiCl4*", "rev-vdW-DF2": [-2.41, 0.0, 3.8, 3.7, 3.7], "r²SCAN+rVV10": [-2.46, 0.0, 3.8, 3.7, 3.7], "optB88-vdW": [-2.43, 0.0, 3.8, 3.7, 3.7], "RPBE": [-0.79, 0.0, 3.8, 3.7, 3.7]}, {"step": "TiCl4* → TiCl3* + Cl*", "rev-vdW-DF2": [-0.14, 0.29, 9.7, 10.2, 10.6], "r²SCAN+rVV10": [-0.16, 0.28, 9.7, 10.2, 10.6], "optB88-vdW": [-0.16, 0.26, 9.9, 10.4, 10.8], "RPBE": [-0.27, 0.31, 9.4, 10.0, 10.4], "bonds_at_the_saddle": "Ti–Cl 2.88 Å", "log10_prefactor": 12.7}, {"step": "TiCl3* → TiCl2* + Cl*", "rev-vdW-DF2": [0.43, 0.63, 6.1, 7.2, 8.0], "r²SCAN+rVV10": [0.5, 0.67, 5.7, 6.9, 7.8], "optB88-vdW": [0.41, 0.64, 6.0, 7.1, 8.0], "RPBE": [0.28, 0.68, 5.5, 6.8, 7.7], "bonds_at_the_saddle": "Ti–Cl 3.09 Å", "log10_prefactor": 12.8}, {"step": "TiCl2* → TiCl* + Cl*", "rev-vdW-DF2": [1.13, 1.14, 1.1, 3.2, 4.7], "r²SCAN+rVV10": [1.03, 1.03, 2.6, 4.4, 5.7], "optB88-vdW": [1.09, 1.09, 1.9, 3.9, 5.3], "RPBE": [1.02, 1.04, 2.2, 4.1, 5.5], "bonds_at_the_saddle": "Ti–Cl 3.78 Å", "log10_prefactor": 13.2}, {"step": "TiCl* → Ti* + Cl*", "rev-vdW-DF2": [1.06, 1.06, 2.1, 4.2, 5.6], "r²SCAN+rVV10": [1.16, 1.16, 1.0, 3.2, 4.8], "optB88-vdW": [1.04, 1.04, 2.3, 4.3, 5.7], "RPBE": [1.05, 1.05, 2.1, 4.2, 5.6], "bonds_at_the_saddle": "Ti–Cl 3.73 Å", "log10_prefactor": 13.4}, {"step": "Ti* → Ti(s)", "reaction_energy_eV": {"rev-vdW-DF2": -1.12, "r²SCAN+rVV10": -0.99, "optB88-vdW": -1.12, "RPBE": -1.08}}, {"step": "Ti(s) + Si* → TiSi(s)", "reaction_energy_eV": {"rev-vdW-DF2": -1.76, "r²SCAN+rVV10": -1.96, "optB88-vdW": -1.72, "RPBE": -1.75}}]}, {"dose": "SiHCl3", "sum": "5/2 SiHCl3(g) + 4 Cl* → 3/2 SiCl4(g) + SiCl3* + 5/2 HCl(g)", "steps": [{"step": "SiHCl3(g) → SiHCl3*", "times": "5/2", "rev-vdW-DF2": [-1.45, 0.0, 4.8, 4.8, 4.8], "r²SCAN+rVV10": [-1.39, 0.0, 4.8, 4.8, 4.8], "optB88-vdW": [-1.4, 0.0, 4.8, 4.8, 4.8], "RPBE": [-0.21, 0.0, 2.9, 2.7, 2.5]}, {"step": "SiHCl3* → SiCl3* + H*", "times": "5/2", "rev-vdW-DF2": [-0.38, 0.02, 12.9, 12.9, 12.9], "r²SCAN+rVV10": [-0.33, 0.03, 12.9, 12.9, 12.9], "optB88-vdW": [-0.41, 0.02, 12.9, 12.9, 12.9], "RPBE": [-0.35, 0.03, 12.8, 12.8, 12.8], "bonds_at_the_saddle": "Si–H 1.83 Å", "log10_prefactor": 13.1}, {"step": "SiCl3* + Cl* → SiCl4*", "times": "3/2", "rev-vdW-DF2": [1.75, 2.09, -10.0, -6.1, -3.4], "r²SCAN+rVV10": [1.56, 1.98, -8.8, -5.1, -2.5], "optB88-vdW": [1.73, 2.08, -9.9, -6.0, -3.3], "RPBE": [1.22, 1.74, -6.2, -3.0, -0.7], "bonds_at_the_saddle": "Cl–Si 2.11 Å", "log10_prefactor": 12.3}, {"step": "SiCl4* → SiCl4(g)", "times": "3/2", "rev-vdW-DF2": [0.57, 0.57, 10.4, 11.2, 11.8], "r²SCAN+rVV10": [0.58, 0.58, 10.2, 11.1, 11.7], "optB88-vdW": [0.66, 0.66, 9.4, 10.4, 11.1], "RPBE": [-0.23, 0.0, 13.0, 13.1, 13.1], "log10_prefactor": 16.2}, {"step": "Cl* + H* → HCl*", "times": "5/2", "rev-vdW-DF2": [1.24, 1.25, 0.2, 2.6, 4.3], "r²SCAN+rVV10": [1.26, 1.26, 0.0, 2.5, 4.2], "optB88-vdW": [1.28, 1.29, -0.3, 2.2, 4.0], "RPBE": [1.12, 1.13, 1.5, 3.7, 5.2], "bonds_at_the_saddle": "Cl–H 1.31 Å", "log10_prefactor": 13.6}, {"step": "HCl* → HCl(g)", "times": "5/2", "rev-vdW-DF2": [0.47, 0.47, 9.9, 10.6, 11.1], "r²SCAN+rVV10": [0.51, 0.51, 9.5, 10.3, 10.8], "optB88-vdW": [0.49, 0.49, 9.7, 10.5, 11.0], "RPBE": [0.07, 0.07, 13.0, 13.1, 13.1], "log10_prefactor": 14.8}]}, {"dose": "H2", "sum": "SiCl3* + 3/2 H2(g) → 3 HCl(g) + Si*", "steps": [{"step": "SiCl3* → SiCl2* + Cl*", "rev-vdW-DF2": [-0.13, 0.12, 11.6, 11.8, 12.0], "r²SCAN+rVV10": [-0.04, 0.17, 11.1, 11.4, 11.6], "optB88-vdW": [-0.14, 0.1, 11.8, 12.0, 12.1], "RPBE": [-0.04, 0.12, 11.6, 11.8, 12.0], "bonds_at_the_saddle": "Si–Cl 2.85 Å", "log10_prefactor": 12.9}, {"step": "SiCl2* → SiCl* + Cl*", "rev-vdW-DF2": [0.0, 0.14, 11.4, 11.7, 11.8], "r²SCAN+rVV10": [0.02, 0.24, 10.4, 10.8, 11.1], "optB88-vdW": [-0.06, 0.11, 11.8, 12.0, 12.1], "RPBE": [-0.08, 0.17, 11.1, 11.4, 11.6], "bonds_at_the_saddle": "Cl–Si 2.88 Å", "log10_prefactor": 12.9}, {"step": "H2(g) → H2*", "times": "3/2", "rev-vdW-DF2": [-0.38, 0.0, 5.8, 5.7, 5.7], "r²SCAN+rVV10": [-0.42, 0.0, 5.8, 5.7, 5.7], "optB88-vdW": [-0.36, 0.0, 5.8, 5.7, 5.7], "RPBE": [-0.17, 0.0, 5.1, 5.0, 5.0]}, {"step": "SiCl* → Cl* + Si*", "rev-vdW-DF2": [-0.25, 0.12, 11.6, 11.8, 12.0], "r²SCAN+rVV10": [-0.33, 0.16, 11.2, 11.5, 11.7], "optB88-vdW": [-0.25, 0.14, 11.4, 11.7, 11.8], "RPBE": [-0.32, 0.16, 11.2, 11.5, 11.7], "bonds_at_the_saddle": "Si–Cl 2.63 Å", "log10_prefactor": 12.9}, {"step": "H2* → 2 H*", "times": "3/2", "rev-vdW-DF2": [-0.11, 0.64, 7.4, 8.4, 9.1], "r²SCAN+rVV10": [-0.14, 0.65, 7.3, 8.3, 9.0], "optB88-vdW": [-0.07, 0.67, 7.1, 8.1, 8.8], "RPBE": [0.01, 0.71, 6.7, 7.8, 8.6], "bonds_at_the_saddle": "H–H 1.36 Å", "log10_prefactor": 14.0}, {"step": "Cl* + H* → HCl*", "times": "3", "values": "as above"}, {"step": "HCl* → HCl(g)", "times": "3", "values": "as above"}]}]}, "competing_reactions": {"fastest_steps_of_each_reactant_and_ligand": {"TiCl4*": [{"step": "TiCl4* → TiCl3* + Cl*", "values": "as above"}, {"step": "TiCl4* + Si* → TiCl3* + SiCl*", "rev-vdW-DF2": [0.11, 0.86, 3.3, 4.9, 6.0], "r²SCAN+rVV10": [0.18, 0.91, 2.7, 4.4, 5.6], "optB88-vdW": [0.09, 0.88, 3.1, 4.7, 5.8], "RPBE": [0.05, 0.91, 2.7, 4.4, 5.6], "bonds_at_the_saddle": "Ti–Cl 3.02 Å, Cl–Si 2.20 Å", "log10_prefactor": 12.4}, {"step": "TiCl4* + H* → TiCl3* + HCl*", "rev-vdW-DF2": [1.1, 1.43, -1.6, 1.1, 2.9], "r²SCAN+rVV10": [1.1, 1.46, -1.9, 0.8, 2.7], "optB88-vdW": [1.12, 1.47, -2.0, 0.7, 2.6], "RPBE": [0.85, 1.35, -0.7, 1.8, 3.5], "bonds_at_the_saddle": "Ti–Cl 3.39 Å, Cl–H 1.42 Å", "log10_prefactor": 13.7}, {"step": "TiCl4* → TiCl4(g)", "rev-vdW-DF2": [2.41, 2.41, -7.5, -3.2, -0.2], "r²SCAN+rVV10": [2.46, 2.46, -8.0, -3.6, -0.6], "optB88-vdW": [2.43, 2.43, -7.7, -3.4, -0.4], "RPBE": [0.79, 0.79, 9.8, 11.0, 11.9], "log10_prefactor": 18.0}], "SiHCl3*": [{"step": "SiHCl3* → SiCl3* + H*", "values": "as above"}, {"step": "SiHCl3* → SiHCl2* + Cl*", "rev-vdW-DF2": [-0.63, 0.2, 10.3, 10.7, 11.0], "r²SCAN+rVV10": [-0.57, 0.29, 9.4, 10.0, 10.4], "optB88-vdW": [-0.73, 0.16, 10.8, 11.1, 11.3], "RPBE": [-0.63, 0.2, 10.3, 10.7, 11.0], "bonds_at_the_saddle": "Si–Cl 2.98 Å", "log10_prefactor": 12.5}, {"step": "SiHCl3* → SiHCl3(g)", "rev-vdW-DF2": [1.45, 1.45, 1.7, 4.3, 6.1], "r²SCAN+rVV10": [1.39, 1.39, 2.4, 4.8, 6.5], "optB88-vdW": [1.4, 1.4, 2.3, 4.8, 6.5], "RPBE": [0.21, 0.21, 13.0, 13.1, 13.1], "log10_prefactor": 17.1}], "H2*": [{"step": "H2* → H2(g)", "rev-vdW-DF2": [0.38, 0.38, 11.3, 11.9, 12.2], "r²SCAN+rVV10": [0.42, 0.42, 10.9, 11.5, 12.0], "optB88-vdW": [0.36, 0.36, 11.6, 12.1, 12.4], "RPBE": [0.17, 0.17, 13.0, 13.1, 13.1], "log10_prefactor": 15.2}, {"step": "H2* → 2 H*", "values": "as above"}, {"step": "H2* + Cl* → HCl* + H*", "rev-vdW-DF2": [1.13, 1.37, -1.1, 1.2, 2.9], "r²SCAN+rVV10": [1.12, 1.4, -1.4, 1.0, 2.7], "optB88-vdW": [1.22, 1.46, -2.0, 0.5, 2.2], "RPBE": [1.14, 1.39, -1.4, 1.0, 2.7], "bonds_at_the_saddle": "H–H 1.10 Å, H–Cl 1.50 Å", "log10_prefactor": 13.3}]}, "the_precursor_alone": {"about": "One dose and purge of the precursor on the clean face at 400 °C, in rev-vdW-DF2's simulation.", "gases_given_off_less_taken_up_per_nm2": {"TiCl4(g)": -1.2, "TiCl3(g)": 0.57, "SiCl2(g)": 0.0055}, "left_on_each_nm2": {"Cl*": 1.1, "TiCl3*": 0.58, "Si*": 0.32}, "one_of_its_routes": "TiCl4(g) → TiCl3(g) + Cl*", "steps": [{"step": "TiCl4(g) → TiCl4*", "values": "as above"}, {"step": "TiCl4* → TiCl3* + Cl*", "values": "as above"}, {"step": "TiCl3* → TiCl3(g)", "rev-vdW-DF2": [3.21, 3.21, -15.2, -9.4, -5.4], "r²SCAN+rVV10": [3.13, 3.13, -14.3, -8.7, -4.8], "optB88-vdW": [3.17, 3.17, -14.8, -9.1, -5.1], "RPBE": [1.78, 1.78, 0.1, 3.2, 5.3], "log10_prefactor": 18.8}]}, "by_thermodynamics": {"about": "Each reactant's most favourable overall reaction by itself or with the film, whatever its rate, among the calculated solids and this network's gases, by rev-vdW-DF2's free energy at 300 °C.", "TiCl4": "none", "SiHCl3": {"reaction": "5/2 TiSi(s) + SiHCl3(g) → 7/4 TiSi2(s) + 3/4 TiCl4(g) + 1/2 H2(g)", "electronic energy, and free energy at 200, 300 and 400 °C with each gas at 1 bar, in eV": {"rev-vdW-DF2": [-0.43, -0.62, -0.66, -0.69], "r²SCAN+rVV10": [-0.23, -0.43, -0.46, -0.5], "optB88-vdW": [-0.29, -0.48, -0.52, -0.55], "RPBE": [-0.38, -0.57, -0.61, -0.64]}, "agreement": "The functionals agree on the sign at 300 °C, where they differ by up to 0.20 eV, or 36% of its mean size."}, "H2": "none"}, "decomposition_in_the_gas": {"method": "Single points in Gaussian bases in our DFT code, on PBE0-D3(BJ) structures, for the single steps that a search with the learned potential OrbMol-v2 found likeliest. Saddles have transition-state theory's rates, and bonds that break without one a ceiling, from rejoining at every collision. The rates are for 10 Pa of the vapour in 100 Pa of N2, and are forward ones alone, so less is lost where the products rejoin. Surfaces, chains and routes of several steps aren't counted, and can be far faster. Against 5 measured rates of silanes' and aluminium alkyls' eliminations at high pressure, the rates were off by a mean factor of 18.1 in ωB97M-V, 19.8 in PBE0-D3(BJ) and 86.0 in r²SCAN-D4. As free-energy barriers, in ωB97M-V, 8 differences between them of over 0.2 eV (0.68 on average) were 29% off, and 100% had the right sign. So ωB97M-V missed our pass mark (tenfold, with differences under 50% off and 85% right in sign). No transition metal's rate was checked, nor the slowing at low pressure. These rates aren't in the simulation.", "TiCl4": {"fastest_at_400_°C": "TiCl4 → TiCl3 + Cl", "log10 of a ceiling on the calculated channels' forward rate per second at 200, 300 and 400 °C": {"ωB97M-V": [-22.1, -15.8, -11.4], "PBE0-D3(BJ)": [-23.9, -17.2, -12.6], "r²SCAN-D4": [-27.6, -20.2, -15.1], "ωB97M(2)": [-24.8, -17.9, -13.2], "CCSD(T)": [-24.4, -17.6, -13.0]}}, "SiHCl3": {"fastest_at_400_°C": "SiHCl3 → SiCl2 + HCl", "log10 of the calculated channels' forward rate per second at 200, 300 and 400 °C": {"ωB97M-V": [-18.0, -12.5, -8.6], "PBE0-D3(BJ)": [-16.2, -11.0, -7.4], "r²SCAN-D4": [-15.6, -10.5, -7.0], "ωB97M(2)": [-18.8, -13.1, -9.2], "CCSD(T)": [-18.4, -12.8, -8.9]}}, "H2": {"fastest_at_400_°C": "H2 → 2 H", "log10 of a ceiling on the calculated channels' forward rate per second at 200, 300 and 400 °C": {"ωB97M-V": [-39.8, -31.6, -25.8], "PBE0-D3(BJ)": [-38.0, -30.1, -24.5], "r²SCAN-D4": [-39.4, -31.3, -25.6], "ωB97M(2)": [-39.8, -31.6, -25.8], "CCSD(T)": [-40.2, -31.9, -26.1]}}}}, "simulated_growth": {"about": "Simulated every 25 °C. Growth is the metal's atoms a nm² in the last cycle, and counts from 0.15. It's unlimited, as in chemical vapour deposition, if it's over 30 or if a dose of the precursor by itself still deposits over a quarter as much after 200 to 1,900 s of it, on the shared steps, which lack any traps or routes that this cycle's add. That deposit may then still be changing, by tenfold or more. What one reactant deposits otherwise is named at about that share, and etching is a net loss of the metal. Such rates assume an endless supply of gas. Self-limited growth needn't be saturated, since the cycle may clear the residues that stop a reactant by itself. A window is where growth is self-limited, the metal's share of the deposit is within 9 at.% of the film's, the precursor doesn't go on depositing with its residues, and no foreign solid is named. One is named only if it's favoured at the end of every dose (in unlimited growth, of the precursor's), among the elements and the incomplete set of compounds, nearly all binary, that were calculated. The face also has to hold over one atom a nm² of each of its foreign elements, even if only in whole ligands, so a solid may be favoured within a window too. Of several, the one that gains most for each of its atoms is named, though another may be more stable. All four functionals put every checked deposition from a halide, a carbonyl or RuO4 too far uphill, by about half of its enthalpy's mean size, so a lack of growth, or etching, may be false even where they agree.", "doubt": "Up to 400 °C the film is etched as TiCl3 in only some functionals (350 to 400 °C in RPBE), so that may be their error. In rev-vdW-DF2 at 250 to 400 °C a dose converts or removes nearly all of the main solid in the one layer within reach, so with a deeper reach it might go on.", "rev-vdW-DF2": {"outcomes": {"50 to 150 °C": "no growth of TiSi, with solid TiCl3 favoured", "175 to 225 °C": "no growth of TiSi", "250 to 325 °C": "no growth of TiSi; a dose converts or removes nearly all of the main solid within reach, so the amounts may depend on that assumed depth", "350 to 650 °C": "etching; a dose converts or removes nearly all of the main solid within reach, so the amounts may depend on that assumed depth"}, "°C": [100, 150, 200, 250, 300, 350, 400], "Ti in a cycle": [0, 0, 0, 0, 0, -0.16, -0.56], "Si in a cycle": [0, 0, 0, 0, 0, -0.16, -0.56], "Ti from the precursor alone": [0, 0, 0, 0, 0, 0, -0.051], "where_the_film_loses_almost_only_Si,_which_can't_last": "50 °C", "at_325_°C_where_the_cycles_give_no_growth": {"left_on_each_nm2": {"Cl*": 1.7, "Si*": 1.4}}}, "r²SCAN+rVV10": {"outcomes": {"50 to 150 °C": "no growth of TiSi, with solid TiCl3 favoured", "175 °C": "no growth of TiSi", "200 °C": "no growth of TiSi; a dose converts or removes nearly all of the main solid within reach, so the amounts may depend on that assumed depth", "225 °C": "no growth of TiSi", "250 to 325 °C": "no growth of TiSi; a dose converts or removes nearly all of the main solid within reach, so the amounts may depend on that assumed depth", "350 to 450 °C": "no growth of TiSi", "475 to 525 °C": "etching", "550 to 650 °C": "etching; a dose converts or removes nearly all of the main solid within reach, so the amounts may depend on that assumed depth"}, "°C": [100, 150, 200, 250, 300, 350, 400], "Ti in a cycle": [0, 0, 0, 0, 0, 0, 0], "Si in a cycle": [0, 0, 0.0065, 0, 0, 0, 0], "Ti from the precursor alone": [0, 0, 0, 0, 0, -0.025, "etches all within reach"], "at_400_°C_where_the_cycles_give_no_growth": {"left_on_each_nm2": {"Si*": 2.6, "Cl*": 0.14}}}, "optB88-vdW": {"outcomes": {"50 to 200 °C": "no growth of TiSi, with solid TiCl3 favoured", "225 °C": "no growth of TiSi, with solid TiCl3 favoured; a dose converts or removes nearly all of the main solid within reach, so the amounts may depend on that assumed depth", "250 to 300 °C": "no growth of TiSi; a dose converts or removes nearly all of the main solid within reach, so the amounts may depend on that assumed depth", "325 to 650 °C": "etching; a dose converts or removes nearly all of the main solid within reach, so the amounts may depend on that assumed depth"}, "°C": [100, 150, 200, 250, 300, 350, 400], "Ti in a cycle": [0, 0, 0, 0, -0.03, -0.46, -4.0], "Si in a cycle": [0, 0, 0, 0, -0.03, -0.46, -4.0], "Ti from the precursor alone": [0, 0, 0, 0, 0, -0.0076, -0.082], "still_changing_in_the_last_cycle": "50 °C", "at_300_°C_where_the_cycles_give_no_growth": {"left_on_each_nm2": {"Cl*": 3.8, "Si*": 1.2}}}, "RPBE": {"outcomes": {"50 to 125 °C": "no growth of TiSi, with solid TiCl3 favoured", "150 to 275 °C": "no growth of TiSi", "300 to 350 °C": "etching", "375 to 650 °C": "etching; a dose converts or removes nearly all of the main solid within reach, so the amounts may depend on that assumed depth"}, "°C": [100, 150, 200, 250, 300, 350, 400], "Ti in a cycle": [0, 0, 0, -0.017, -0.36, -2.8, -7.5], "Si in a cycle": [0, 0, 0, -0.017, -0.36, -2.8, -7.5], "Ti from the precursor alone": [0, 0, 0, 0, -0.013, "etches all within reach", "etches all within reach"], "where_the_film_loses_almost_only_Si,_which_can't_last": "50 °C", "at_275_°C_where_the_cycles_give_no_growth": {"left_on_each_nm2": {"Cl*": 1.1}}}, "rev-vdW-DF2, if every adsorbate crowds every other": {"50 to 200 °C": "no growth of TiSi, with solid TiCl3 favoured", "225 to 300 °C": "no growth of TiSi", "325 to 450 °C": "etching", "475 to 650 °C": "etching; a dose converts or removes nearly all of the main solid within reach, so the amounts may depend on that assumed depth"}, "rev-vdW-DF2, if a metal atom can join or leave the film with one halogen, as at a kink": {"50 to 125 °C": "no growth of TiSi, with solid TiCl3 favoured", "150 to 175 °C": "no growth of TiSi", "200 to 250 °C": "etching", "275 to 650 °C": "etching; a dose converts or removes nearly all of the main solid within reach, so the amounts may depend on that assumed depth"}}, "one_simulated_cycle": {"about": "Cycle 4 of rev-vdW-DF2's simulation at 400 °C, on each nm². Only the largest amounts are given.", "doses": [{"dose": "TiCl4", "gases_given_off_less_taken_up": {"TiCl4(g)": -1.2, "TiCl3(g)": 0.62, "SiCl2(g)": 0.017}, "left_after_its_purge": {"Cl*": 1.2, "Si*": 1.1, "TiCl3*": 0.55}, "change_in_solids": {}}, {"dose": "SiHCl3", "gases_given_off_less_taken_up": {"SiHCl3(g)": -1900, "SiCl2(g)": 1800, "HCl(g)": 1600, "H2(g)": 120, "SiCl4(g)": 110, "SiH2Cl2(g)": 2.9, "TiCl4(g)": 1.1}, "left_after_its_purge": {"Cl*": 5.7, "SiCl3*": 2.5, "SiCl2*": 0.05}, "change_in_solids": {"TiSi(s)": -6.4, "Ti5Si4(s)": 1.2, "TiSi2(s)": -0.039}}, {"dose": "H2", "gases_given_off_less_taken_up": {"HCl(g)": 12, "H2(g)": -6.4, "SiHCl3(g)": 0.22}, "left_after_its_purge": {"Si*": 1.1}, "change_in_solids": {"TiSi(s)": 5.9, "Ti5Si4(s)": -1.2, "TiSi2(s)": 0.04}}]}, "simulated_window_up_to_400_°C": {"rev-vdW-DF2": "none", "r²SCAN+rVV10": "none", "optB88-vdW": "none", "RPBE": "none", "agreement": "No functional has one.", "rev-vdW-DF2, if every adsorbate crowds every other": "none", "rev-vdW-DF2, if a metal atom can join or leave the film with one halogen, as at a kink": "none"}}